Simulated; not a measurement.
{"formula": "BaBiBS4", "space_group": "C2/m", "property": "surface energy and band edges", "of": {"face": "(1 0 0)", "termination": "S, with Bi at 0.20 Å beneath it as cut"}, "method": {"name": "r²SCAN on a slab, with HSE06 for the band edges that are marked so", "program": "dft", "known_error": "In our tests on ten faces, ionisation energies were on average 0.4 eV off in HSE06 and 0.8 in r²SCAN, and up to 1.1 and 1.7 too low (MgO), and seven faces' affinities 0.3 and 0.4 eV off on average, and up to 0.9 and 1.2; the surface energy is untested."}, "notes": ["The cut breaks 4.2 Ba–S (3.25 Å) bonds per nm², for the two new faces together.", "The slab is bare and stoichiometric. A learned potential (PET-OMat) chose its cut and starting positions, from which r²SCAN relaxed it, with its middle held. A reconstruction may have been missed.", "The remaining notes are on the crystal's structure and ground state.", "Without spin–orbit coupling, the gap in r²SCAN of a compound of Pb, Bi or Po can be far wider than the real one, as it is in PbTe and Bi₂Te₃.", "With spin–orbit coupling a gap in r²SCAN is usually too narrow, so it needn't be nearer the real one than the gap without."], "caution": "Some of these results are doubtful; see the notes after them.", "values": {"surface_energy_J_per_m2": 0.14, "ionisation_energy_eV": 5.54, "electron_affinity_eV": 3.2, "ionisation_energy_hse06_eV": 5.86, "electron_affinity_hse06_eV": 3.08, "gap_at_face_eV": 2.34, "tensile_surface_stress_averaged_over_directions_N_per_m": 0.4, "outer_atoms_move_out_from_slab_middle_A": {"S": 0.1}}, "structure": {"cell": {"a": 15.173, "b": 6.269, "c": 7.676, "beta": 101.29}, "sites": [["Ba", "4i", 0.1805, 0, 0.1905], ["Bi", "4i", 0.4515, 0, 0.2419], ["B", "4i", 0.1041, 0, 0.656], ["S", "4i", 0.0348, 0, 0.82], ["S", "4i", 0.3397, 0, 0.9546], ["S", "8j", 0.1395, 0.2477, 0.5708]], "relaxed_in": "r²SCAN", "starting_structure": "a measured one from the Crystallography Open Database", "slab": {"atoms": 42, "thickness_A": 22.3, "surface_cell": {"a": 6.27, "b": 7.68, "gamma": 90.0}}}, "ground_state": {"method": "r²SCAN", "program": "dft", "energy_above_hull_meV_per_atom": 0, "magnetic_order": "none"}, "notes_on_the_results": {"notes": ["The face is weakly bound and r²SCAN lacks long-range dispersion forces, so its surface energy may be too low.", "The values leave out spin–orbit coupling, which takes the crystal's gap from 2.34 to 2.03 eV, and can move both band edges."]}, "run_times": {"this_property": ["The learned potential PET-OMat, first guess at the structure, which DFT may not use (14 atoms): 10 s on 4 vCPUs (Intel Xeon).", "The learned potential PET-OMat, screening and relaxations of candidate slabs, 3 runs (at most 128 atoms): from 75 s (1 face) to 7.3 min (16 faces) on 16 vCPUs (AMD EPYC), summing to 10 min.", "r²SCAN relaxation in a fixed cell, 6 runs (9 k-points, cell with vacuum): from 12 s (28 atoms, 5 steps) to 25 s (42 atoms, 5 steps) on 16 vCPUs (AMD EPYC), summing to 1.8 min.", "r²SCAN single point, 5 runs (cell with vacuum): from 13 s (28 atoms, 12 k-points) to 21 s (42 atoms, 16 k-points) on 16 vCPUs (AMD EPYC), summing to 86 s.", "r²SCAN single point, 7 runs: from 13 s (14 atoms, 48 k-points) to 27 s (28 atoms, 8 k-points, cell with vacuum) on 4 vCPUs (AMD EPYC), summing to 2.1 min.", "r²SCAN single point with band energies, 3 runs (42 atoms, cell with vacuum): from 37 s (8 k-points, bands at 15 k-points) to 43 s (16 k-points, bands at 13 k-points) on 16 vCPUs (AMD EPYC), summing to 2.0 min.", "r²SCAN single point with band energies (14 atoms, 30 k-points, bands at 1 k-point): 13 s on 4 vCPUs (AMD EPYC).", "HSE06 single point with band energies (14 atoms, 30 k-points, bands at 5 k-points): 20 s on 16 vCPUs (AMD EPYC).", "HSE06 single point, 3 runs (28 atoms, 4 k-points, cell with vacuum): 24 to 29 s each on 16 vCPUs (AMD EPYC), summing to 79 s.", "Together these used 4.7 vCPU-hours.", "These runs were for 3 cuts of its faces together."]}}